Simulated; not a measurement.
{"formula": "SrC2O2N2", "space_group": "R3c", "property": "point defect", "of": {"defect": "O on N's site", "site": ["N", "18b", 0.0442, 0.1306, 0.3827]}, "method": {"name": "HSE06 supercell at one k-point, with the atoms held where r²SCAN left them after a search in PBEsol, and corrected for its size", "program": "VASP 6.6.1, with our DFT code for the band gap and the permittivities, and pydefect 0.10.1 for the correction"}, "notes": ["Charges from +1 to −1 were calculated, in a supercell of 84 atoms whose images lie 10.8 Å apart. There, at one mean-value k-point, away from Γ, VASP relaxed twelve defect structures with PBEsol, and then, with r²SCAN, the best at each charge that the defect held. A relaxation stops, often at its first step in the second functional, once it is predicted to gain under 4 meV more in the first or 8 meV in the second, and that gain is counted. One that runs out of steps may have up to 50 meV left. The size correction (after Kumagai and Oba) uses a static permittivity of 8.8 to 8.9 by axis. Of two sites it is on the one that is lowest at a charge of +1, by 0.08 eV in PBEsol. Its other charges were started only there, and on another site its levels may differ.", "Only the nearest neighbours are listed, so longer bonds may be left out.", "The remaining notes are on the crystal's structure and ground state.", "The gap in r²SCAN is typically 20 to 30% too narrow, by our tests."], "caution": "Some of these results are doubtful; see the notes after them.", "values": {"host_band_gap_eV": 5.38, "stable_charges": [1, -1], "transition_levels": [{"charges": "+1/-1", "above_valence_band_eV": 3.99, "below_conduction_band_eV": 1.39}]}, "structure": {"cell": {"a": 11.914, "c": 12.56}, "sites": [["Sr", "18b", 0.0049, 0.3573, 0], ["C", "18b", 0.1204, 0.022, 0.1416], ["C", "18b", 0.1263, 0.0423, 0.8811], ["O", "18b", 0.141, 0.4278, 0.8132], ["O", "18b", 0.1704, 0.4175, 0.5421], ["N", "18b", 0.023, 0.1247, 0.6405], ["N", "18b", 0.0442, 0.1306, 0.3827]], "relaxed_in": "r²SCAN", "starting_structure": "a measured one from the Crystallography Open Database"}, "ground_state": {"method": "r²SCAN", "program": "our DFT code", "energy_above_hull_meV_per_atom": 0, "magnetic_order": "none"}, "notes_on_the_results": {"notes": ["VASP then ran HSE06 on three of the defect's structures and on the perfect cell, with the atoms held. Those are the states that were stable in r²SCAN or might become so, and the hybrid hasn't tested any other charge. The valence-band top is the perfect cell's highest level, moved by r²SCAN's step from its k-point to the true top, and the gap of 5.4 eV is HSE06's by our DFT code.", "As the Fermi level rises through the gap, the defect's charge goes from +1 to −1. (+1/−1) lies 3.99 eV above the valence-band top and 1.39 eV below the conduction-band bottom. It takes more than one electron at once (negative U), and there the charge 0 lies 0.23 eV higher.", "Counting from the valence-band top, the study from r²SCAN's energies, in the same gap, has (+1/−1) at 3.91 eV.", "At a charge of +1, it has 2 C at 1.39 Å, where N had 2 C at 1.35 Å. At a charge of −1, it has 1 C at 1.33 Å, where N had 2 C at 1.35 Å (of which 1 C is now 1.65 Å away), and 2 C atoms have moved 0.7 Å off their sites.", "HSE06 often makes so wide a gap too narrow, by a few tenths of an eV or, in the widest, by over 2 eV, so levels may lie further from one edge or both than is given, and one just inside the true gap may be missed."], "on_the_method": {"known_error": "This sort of defect wasn't checked systematically, but donors' levels deeper than 0.1 eV were 0.3 eV from measured ones on average, and anion vacancies' 0.5 eV."}}, "run_times": {"this_property": ["Our DFT code, r²SCAN single point (42 atoms, 3×3×3 k-mesh): 23 s on 4 vCPUs (Intel Xeon 6975P-C).", "Our DFT code, HSE06 single point with band energies (42 atoms, 3×3×3 k-mesh, bands at 1 k-point): 2.4 min on 16 vCPUs (AMD EPYC).", "Our DFT code, r²SCAN single point with band energies (42 atoms, 54 k-points, bands at 4 k-points): 15 s on 16 vCPUs (AMD EPYC).", "Our DFT code, r²SCAN DFPT Γ-point phonons, permittivity and Born charges with their ground state (42 atoms, 3×3×3 k-mesh, further k-points of its own for the field's response): 3.0 min on 16 vCPUs (AMD EPYC).", "pydefect, finite-size charge corrections, 13 runs: 2 to 3 s each on 4 vCPUs, summing to 27 s.", "Its runs, timed or not, include those on the perfect crystal, and the semilocal search for the defect's structures."]}}